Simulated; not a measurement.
{"formula": "Y2Rh5AlB2", "space_group": "P4/mbm", "property": "relaxed structure and formation energy", "method": {"name": "r²SCAN", "program": "dft", "known_error": "On alloys and other crystals with few anions or none in our tests, it missed measured formation enthalpies by 0.05 eV per atom and volumes by 1.5% on average. Its competing phases and elements may have used any of our builds. Put on one zero, their energies agreed within 0.13 meV per atom in nine of ten, but about one magnetic run in fifty ended in another state."}, "notes": ["A learned potential took the relaxation's first steps, and DFT finished it. No distortion of lower symmetry was looked for, except any that an order of spins or orbitals brings, so the crystal may be unstable against one.", "The hull is built from a list of measured and predicted phases of these elements, in the same method. Most of those were relaxed by a learned potential and then loosely by DFT, which in a few left the potential's cell as it was.", "In our tests the cohesive energies of 22 transition metals missed by 0.4 eV per atom on average, and a compound carries its elements' errors in proportion.", "The states at the Fermi level are averaged over about 0.1 eV.", "A label such as Rh1 counts that element's sites, in the structure's order.", "The formation energy is relative to hcp Y (ferromagnetic in r²SCAN, unlike the real metal; the moments lower that metal by about 40 meV per Y atom), fcc Rh, fcc Al and α-rhombohedral B.", "Our list of phases has no other structure of this formula, so none was compared."], "structure": {"cell": {"a": 9.491, "c": 3.135}, "sites": [["Y", "4g", 0.1761, 0.6761, 0], ["Rh", "2c", 0, 0.5, 0.5], ["Rh", "8j", 0.0693, 0.2195, 0.5], ["Al", "2a", 0, 0, 0], ["B", "4g", 0.3782, 0.8782, 0]], "relaxed_in": "r²SCAN", "before_relaxation": {"source": "a calculated one from the Alexandria database", "space_group": "P4/mbm", "cell": {"a": 9.554, "c": 3.161}, "sites": [["Y", "4g", 0.176, 0.676, 0], ["Rh", "2c", 0, 0.5, 0.5], ["Rh", "8j", 0.0693, 0.2191, 0.5], ["Al", "2a", 0, 0, 0], ["B", "4g", 0.3775, 0.8775, 0]]}}, "values": {"formation_energy_eV_per_atom": -0.916, "energy_above_hull_meV_per_atom": 0, "cohesive_energy_eV_per_atom": 6.06, "band_gap_eV": 0.0, "states_at_fermi_level_per_eV_per_atom": 0.27, "unenhanced_sommerfeld_coefficient_mJ_per_K2_per_mol_of_atoms": 0.65, "density_g_per_cm3": 8.72, "volume_Å3_per_atom": 14.12, "magnetic_order": "none", "dimensions_of_bonding": 3, "is_polar": false, "nearest_neighbours_Å": {"Rh–B": 2.23, "Rh–Al": 2.69, "Y–B": 2.71}, "neighbours": {"Y": "3 B (1 at 2.71 and 2 at 2.87 Å), 10 Rh (2 at 2.84, 4 at 2.91 and 4 at 2.98 Å) and 2 Y at 3.13 Å", "Rh1": "4 B at 2.26 Å, 6 Rh (4 at 2.74 and 2 at 3.13 Å) and 4 Y at 2.84 Å", "Rh2": "2 B at 2.23 Å (89° apart), 2 Al at 2.69 Å, 6 Rh at 2.74 to 3.13 Å and 4 Y (2 at 2.91 and 2 at 2.98 Å)", "Al": "8 Rh at 2.69 Å [cube]", "B": "6 Rh (4 at 2.23 and 2 at 2.26 Å) and 3 Y (1 at 2.71 and 2 at 2.87 Å)"}, "shortest_distances_of_other_pairs_Å": {"Al–Al": 3.13, "Y–Al": 3.5}, "lowest_mixture_of_other_formulas": [{"formula": "YRh2B", "space_group": "Cmcm", "share_of_atoms": 0.8, "formation_energy_eV_per_atom": -0.821, "structure_is_by_analogy": true}, {"formula": "RhAl", "space_group": "Pm-3m", "share_of_atoms": 0.2, "formation_energy_eV_per_atom": -1.167, "structure_is_from": "the Materials Project"}], "energy_above_that_mixture_meV_per_atom": -26}, "notes_on_the_results": {"notes": ["The relaxed crystal is itself among the listed phases, one from Alexandria.", "No lower state came from starting with parallel spins.", "Its electrons could fill whole bands, but these overlap the next by at least 0.74 eV."]}, "run_times": {"relaxation_and_ground_state": ["The learned potential PET-MAD, first guess at the structure, which DFT may not use (20 atoms): 12 s on 4 vCPUs (AMD EPYC).", "r²SCAN single point, 4 runs (20 atoms): from 14 s (108 k-points, light settings) to 28 s (108 k-points, spin-polarised, light settings) on 4 vCPUs (AMD EPYC), summing to 89 s.", "r²SCAN single point (20 atoms, 324 k-points): 11 s on 16 vCPUs (AMD EPYC).", "r²SCAN relaxation, 2 runs (20 atoms): 14 s (126 k-points, 6 steps) and 27 s (324 k-points, 4 steps) on 16 vCPUs (AMD EPYC).", "r²SCAN single point with band energies, 4 runs (20 atoms, 162 k-points): from 8 s (bands at 38 k-points) to 31 s (bands at 290 k-points) on 16 vCPUs (AMD EPYC), summing to 62 s.", "Together these used 37 vCPU-minutes."]}}